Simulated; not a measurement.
{"formula": "Sc2OSe2", "space_group": "C2/m", "property": "lattice thermal conductivity", "of": {"temperature_K": 600}, "method": {"name": "the phonons' Boltzmann equation with three-phonon, four-phonon and isotope scattering, and wave-like tunnelling between branches, on forces from r²SCAN", "program": "The DFT code, phono3py 4.13 and FourPhonon 1.3, with our own scripts for the force constants", "known_error": "In our test of r²SCAN near 300 K on 44 crystals that are bonded in three dimensions, it lay typically 13% above single crystals' measured values and 50% above polycrystals', and one in ten was off by a factor of 2."}, "notes": ["The crystal is taken as perfectly ordered, and any mixing of its elements on one kind of site, as in a solid solution, would usually lower the conductivity, and greatly if their masses differ widely.", "The conductivity is a mean over directions, for the perfect lattice as it is at 0 K, whether or not that survives to this temperature.", "The force constants were fitted to the forces in 142 randomly displaced supercells, with Born charges found by perturbation theory with r²SCAN.", "The strongest bonds set the cubic forces' share, which says little of a loosely held atom.", "The carriers' medians are weighted by the heat that each mode carries, and that of the free path needn't be the product of the other two. These medians follow whichever modes still carry the heat, so more scattering can raise them.", "The carriers' speed along a direction is only its part that way, and the figures that name no direction are of the mean.", "Branches are counted from the lowest at each wavevector.", "The phonons' mesh has 990 wavevectors, and a listed mode's share of the heat is that of all its equivalent wavevectors together. The modes nearest Γ also stand for the longer waves that the mesh misses, so their shares, and those of the lowest frequencies, depend on the mesh.", "Tunnelling between branches is in the conductivity, and is left out of the shares of the heat and of the medians.", "An element's sites are numbered in the order in which the structure lists them.", "Wavevectors q are in the reciprocal axes of the conventional cell.", "The remaining notes are on the crystal's structure and ground state.", "The gap in r²SCAN is typically 20 to 30% too narrow, by our tests."], "structure": {"cell": {"a": 11.836, "b": 5.41, "c": 7.361, "beta": 120.63}, "sites": [["Sc", "4i", 0.0246, 0, 0.3163], ["Sc", "4i", 0.3079, 0, 0.8802], ["O", "4i", 0.1269, 0, 0.6318], ["Se", "4i", 0.1805, 0, 0.1093], ["Se", "4i", 0.4601, 0, 0.7164]], "relaxed_in": "r²SCAN", "starting_structure": "a calculated one from the Alexandria database"}, "values": {"conductivity_W_per_m_K": 3.5, "conductivity_by_axis_W_per_m_K": {"a": 3.0, "b": 5.2, "c": 2.1}, "principal_conductivities_W_per_m_K": [2.1, 3.2, 5.2], "isotopically_pure_conductivity_W_per_m_K": 3.6, "conductivity_in_100_nm_grains_W_per_m_K": 2.6, "conductivity_by_axis_within_one_100_nm_grain_W_per_m_K": {"a": 2.0, "b": 4.1, "c": 1.4}, "frequency_below_which_heat_is_carried_in_100_nm_grains_cm-1": {"50%": 77, "90%": 211}, "percent_of_heat_by_the_lowest_three_branches_in_100_nm_grains": 58, "lattice_thermal_diffusivity_mm2_per_s": 1.8, "isochoric_heat_capacity_MJ_per_m3_K": 1.97, "heat_carriers": {"median_free_path_nm": 16, "median_speed_km_per_s": 2.6, "median_lifetime_ps": 5.3, "percent_of_heat_capacity_that_carries_half_the_heat": 1.4}, "heat_carriers_along_the_best_direction": {"median_speed_km_per_s": 2.3, "median_lifetime_ps": 3.2, "percent_of_heat_capacity_that_carries_half_the_heat": 1.8}, "heat_carriers_along_the_worst_direction": {"median_speed_km_per_s": 2.1, "median_lifetime_ps": 8.9, "percent_of_heat_capacity_that_carries_half_the_heat": 0.27}, "frequency_below_which_heat_is_carried_cm-1": {"50%": 60, "90%": 171}, "percent_of_heat_by_frequency_cm-1": {"0 to 50": 42, "50 to 100": 29, "100 to 150": 14, "150 to 200": 8, "200 to 250": 2, "250 to 300": 2, "over 300": 4}, "percent_of_heat_by_branch": {"1": 31, "2": 23, "3": 15, "4": 2, "5": 2, "6": 2, "7 to 30": 25}, "modes_that_carry_the_most_heat": [{"branch": 2, "at": "q = (0, 1/11, 0)", "equivalent_wavevectors": 2, "frequency_cm-1": 16, "speed_km_per_s": 2.9, "lifetime_ps": 190, "percent_of_heat": 3.6}, {"branch": 1, "at": "q = (1/5, 0, 0)", "equivalent_wavevectors": 2, "frequency_cm-1": 18, "speed_km_per_s": 2.8, "lifetime_ps": 180, "percent_of_heat": 3.5}, {"branch": 2, "at": "q = (1/5, 0, −1/9)", "equivalent_wavevectors": 2, "frequency_cm-1": 18, "speed_km_per_s": 2.8, "lifetime_ps": 150, "percent_of_heat": 3.0}, {"branch": 1, "at": "q = (0, 0, 1/9)", "equivalent_wavevectors": 2, "frequency_cm-1": 15, "speed_km_per_s": 2.5, "lifetime_ps": 210, "percent_of_heat": 3.0}, {"branch": 1, "at": "q = (0, 1/11, 0)", "equivalent_wavevectors": 2, "frequency_cm-1": 14, "speed_km_per_s": 2.6, "lifetime_ps": 180, "percent_of_heat": 2.9}, {"branch": 3, "at": "q = (1/5, 1/11, 0)", "equivalent_wavevectors": 4, "frequency_cm-1": 45, "speed_km_per_s": 5.3, "lifetime_ps": 11, "percent_of_heat": 1.2}, {"branch": 3, "at": "q = (0, 1/11, 1/9)", "equivalent_wavevectors": 4, "frequency_cm-1": 42, "speed_km_per_s": 5.5, "lifetime_ps": 9.3, "percent_of_heat": 1.1}, {"branch": 3, "at": "q = (1/5, 1/11, −1/9)", "equivalent_wavevectors": 4, "frequency_cm-1": 46, "speed_km_per_s": 5.6, "lifetime_ps": 8.3, "percent_of_heat": 1.0}], "heat_capacity_weighted_anharmonic_linewidth_percent_of_frequency": 3.6, "cubic_forces_at_classical_thermal_displacements_percent_of_harmonic": 24, "four_phonon_percent_of_heat_carrying_phonons_scattering": 14, "tunnelling_percent_of_conductivity": 9}, "ground_state": {"method": "r²SCAN", "program": "dft", "energy_above_hull_meV_per_atom": 44, "magnetic_order": "none"}, "notes_on_the_results": {"notes": ["The direction of the lowest principal value lies 1° from c.", "The conductivity would be 16% higher without four-phonon scattering, and unchanged in the relaxation-time approximation.", "Our own correction for the longest sound waves, which phono3py's mesh samples poorly, gives 11% of the conductivity.", "The grains' walls are taken to scatter every phonon. The conductivity in grains includes 0.33 W/(m K) of tunnelling, which was calculated again with the walls' scattering added to the modes' widths. The values by axis within one grain include tunnelling.", "Tunnelling isn't calculated again for the mean values without four-phonon scattering and with one isotope of each element, but is held at 0.33 W/(m K).", "By the fitted force constants, the lowest optical mode at Γ is 95 cm⁻¹, with 79% of its kinetic energy on Se (69% on Se2) and 20% on Sc; and the lowest mode of the waves that double the cell, at q = (1, 0, 1/2), is 48 cm⁻¹, with 66% of its kinetic energy on Se (39% on Se1 and 27% on Se2) and 29% on Sc (15% on Sc2 and 14% on Sc1). A mode can be low because its atoms are heavy, so these shares needn't show which atom is held most loosely.", "A separate calculation of its harmonic spectrum, by frozen waves, found no imaginary mode at its own wavevectors."]}, "run_times": {"this_property": ["Drawing of randomly displaced supercells: 1 s on 4 vCPUs (AMD EPYC).", "r²SCAN single point, 106 runs: from 6 s (40 atoms, 9 k-points) to 26 s (50 atoms, 18 k-points) on 16 vCPUs (AMD EPYC), summing to 23 min.", "r²SCAN single point, 40 runs: from 15 s (30 atoms, 9 k-points) to 28 s (40 atoms, 2×2×2 k-mesh) on 4 vCPUs (AMD EPYC), summing to 15 min.", "r²SCAN DFPT permittivity and Born charges with their ground state (10 atoms, 72 k-points, further k-points of its own for the field's response): 97 s on 4 vCPUs (AMD EPYC).", "phono3py and FourPhonon, phonon Boltzmann transport with three-phonon scattering and randomly sampled four-phonon processes, after a fit of force constants to given forces (10 atoms, 990 three-phonon q-points): 5.6 min on 16 vCPUs (AMD EPYC).", "Together these used 8.6 vCPU-hours."]}}